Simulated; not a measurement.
{"formula": "InAsSe3", "space_group": "Cmc2_1", "property": "point defect", "of": {"defect": "Mg on In's site"}, "method": {"name": "DD-RSH-CAM supercell at one k-point, with the atoms held where r²SCAN+rVV10 left them after a search in PBEsol, and corrected for its size", "program": "VASP 6.6.1, with our DFT code for the band gap and the permittivities, and pydefect 0.10.1 for the correction", "known_error": "Four deep acceptors' levels were 0.4 to 1.2 eV deeper than measured."}, "notes": ["Charges from +1 to −1 were calculated, in a supercell of 50 atoms whose images lie 10.1 Å apart. There, at one mean-value k-point, away from Γ, VASP relaxed nine defect structures with PBEsol, and then, with r²SCAN+rVV10, the best at each charge that the defect held. A relaxation stops, often at its first step in the second functional, once it is predicted to gain under 4 meV more in the first or 8 meV in the second, and that gain is counted. One that runs out of steps may have up to 50 meV left. The size correction (after Kumagai and Oba) uses a static permittivity of 11 to 65 by axis.", "Only the nearest neighbours are listed, so longer bonds may be left out.", "A shallow level's depth isn't the hybrid's own, since the model takes its mass and permittivity from the study in r²SCAN."], "caution": "Some of these results are doubtful; see the notes after them.", "structure": {"cell": {"a": 3.855, "b": 19.414, "c": 6.598}, "sites": [["In", "4a", 0, 0.162, 0], ["As", "4a", 0, 0.3522, 0.0001], ["Se", "4a", 0, 0.0791, 0.3424], ["Se", "4a", 0, 0.2502, 0.6535], ["Se", "4a", 0, 0.4164, 0.3236]], "relaxed_in": "r²SCAN+rVV10", "starting_structure": "a calculated one from the Alexandria database"}, "values": {"host_band_gap_eV": 1.25, "stable_charges": [0, -1], "transition_levels": [{"charges": "0/-1", "above_valence_band_eV": 0.01, "below_conduction_band_eV": 1.24, "kind": "shallow acceptor"}]}, "ground_state": {"method": "r²SCAN+rVV10", "program": "our DFT code", "energy_above_hull_meV_per_atom": 4, "magnetic_order": "none"}, "notes_on_the_results": {"notes": ["VASP then ran DD-RSH-CAM on two of the defect's structures and on the perfect cell, with the atoms held. Those are the states that were stable in r²SCAN or might become so, and the hybrid hasn't tested any other charge. The valence-band top is the perfect cell's highest level, moved by r²SCAN's step from its k-point to the true top, and the gap of 1.2 eV is DD-RSH-CAM's by our DFT code. DD-RSH-CAM's share of exact exchange falls from 100% at short range to 8% at long range, which is the inverse of the crystal's electronic permittivity, and is half way between at 0.4 Å.", "As the Fermi level rises through the gap, the defect's charge goes from 0 to −1. (0/−1) is shallow: no deeper state of its hole was found, and a hydrogen-like model with a calculated band mass of 0.56 free-electron masses binds it by roughly 0.01 eV. No positive state was found to be stable in the gap.", "Counting from the valence-band top, the study from r²SCAN+rVV10's energies, in HSE06's gap of 1.2 eV, has (0/−1) shallow, about 0.01 eV from the valence-band top by a hydrogen-like model.", "At a charge of −1, it has 6 Se at 2.68 to 2.80 Å, where In had 6 Se at 2.72 to 2.86 Å.", "In DD-RSH-CAM some of the charge is in a band at a charge of 0, so that state is left out.", "These further numbers aren't settled. A state at a charge of 0 isn't counted, since some of the charge is in a band. If it is counted, then by DD-RSH-CAM's own states, at 0 and −1, (0/−1) lies 0.13 eV above the valence-band top. The energy of so spread a hole depends on the cell. At its one k-point, the perfect crystal's highest filled level lies 0.15 eV below the valence-band top, and the hole gains up to 0.15 eV by exchange with itself.", "The remaining notes are on the crystal's structure and ground state.", "The crystal's relaxation moved far from the starting structure.", "At its size, the gap in r²SCAN+rVV10 is typically 20 to 40% too narrow, by our tests, and can be under half the real one."]}, "run_times": {"this_property": ["Our DFT code, r²SCAN DFPT permittivity and Born charges with their ground state (10 atoms, 135 k-points, 288-point k-mesh for the density and further k-points of its own for the field's response): 4.1 min on 4 vCPUs (AMD EPYC 9R45).", "Our DFT code, RPA@r²SCAN dielectric matrix at one q-point with its ground state (10 atoms, 4 k-points, 1,030 empty bands, 150 eV screening cutoff): 27 s on 16 vCPUs (AMD EPYC).", "Our DFT code, DD-RSH-CAM single point (10 atoms, 80 k-points): 3.0 min on 16 vCPUs (Intel Xeon).", "Our DFT code, DD-RSH-CAM's screened stand-in single point with band energies (10 atoms, 80 k-points, bands at 6 k-points): 2.4 min on 16 vCPUs (AMD EPYC).", "Our DFT code, r²SCAN single point, 2 runs (10 atoms): 11 s (36 k-points) and 25 s (144 k-points) on 4 vCPUs (AMD EPYC).", "Our DFT code, r²SCAN single point with band energies, 3 runs (10 atoms, 36 k-points): from 12 s (bands at 35 k-points) to 18 s (bands at 66 k-points) on 4 vCPUs (AMD EPYC), summing to 42 s.", "Our DFT code, HSE06 single point with band energies (10 atoms, 80 k-points, bands at 6 k-points): 5.1 min on 16 vCPUs (Intel Xeon).", "Our DFT code, r²SCAN single point with band energies (10 atoms, 135 k-points, bands at 4 k-points): 14 s on 4 vCPUs (Intel Xeon).", "Our DFT code, r²SCAN DFPT Γ-point phonons, permittivity and Born charges with their ground state (10 atoms, 135 k-points, 600-point k-mesh for the density and further k-points of its own for the field's response): 2.2 min on 16 vCPUs (Intel Xeon).", "pydefect, finite-size charge corrections, 9 runs: 2 to 3 s each on 4 vCPUs, summing to 23 s.", "Its runs, timed or not, include those on the perfect crystal, and the semilocal search for the defect's structures."]}}